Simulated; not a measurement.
{"formula": "AgMg2InSe4", "space_group": "I-42m", "property": "spin–orbit splittings at the band edges", "method": {"name": "r²SCAN with spin–orbit coupling", "program": "dft", "known_error": "In our tests on 11 semiconductors with no atom heavier than tellurium, r²SCAN's split-off energies were typically 5% under the measured ones (in Carrier and Wei, arXiv:cond-mat/0403409), while its gaps are usually too narrow, and its spin splittings have had only one test against measurement (Sakano et al., arXiv:1205.3005)."}, "notes": ["The bands, and so the gap, were made self-consistent with spin–orbit coupling, with no atom moved.", "The remaining notes are on the crystal's structure and ground state.", "r²SCAN+rVV10 puts Cu's and Ag's filled d levels too high, so such a compound's gap is typically 0.6 to 1.1 eV too narrow, and can close."], "structure": {"cell": {"a": 6.045, "c": 11.727}, "sites": [["Ag", "2a", 0, 0, 0], ["Mg", "4d", 0, 0.5, 0.25], ["In", "2b", 0, 0, 0.5], ["Se", "8i", 0.2457, 0.2457, 0.3709]], "relaxed_in": "r²SCAN+rVV10", "starting_structure": "a calculated one from the Alexandria database"}, "values": {"r²SCAN_gap_without_the_coupling_eV": 1.73, "r²SCAN_gap_with_the_coupling_eV": 1.65, "valence_top_at": "Γ", "conduction_bottom_at": "Γ", "valence_split_off_energy_eV": 0.22, "valence_spin_splitting_meV": 1, "valence_spin_splitting_coefficient_α_eV_Å": 0.1, "conduction_spin_splitting_meV": 0, "conduction_spin_splitting_coefficient_α_eV_Å": "under 0.05"}, "ground_state": {"method": "r²SCAN+rVV10", "program": "dft", "energy_above_hull_meV_per_atom": 17, "magnetic_order": "none"}, "notes_on_the_results": {"notes": ["Without the coupling, the valence edge at Γ has three levels within 60 meV. With it, the second pair of levels there lies 29 meV lower than the first, and the third 243 meV lower. That fits one threefold level which the crystal field has split, with a split-off energy of 222 meV, though the levels' orbitals weren't examined.", "Without the coupling, the conduction edge isn't a threefold level that lies clear of the other bands, so it gets no split-off energy.", "Spins at the valence edge: the band's two branches lie within 1 meV of each other. Near Γ they part by 2αk, with a linear coefficient α of 0.10 eV Å across [0 0 1] and next to nothing along it. The two branches carry next to no spin.", "Spins at the conduction edge: the band's two branches lie within 1 meV of each other. Near Γ they have no splitting that is linear in k, or one with a coefficient under 0.05 eV Å."]}, "run_times": {"this_property": ["r²SCAN single point, 2 runs (8 atoms): 5 s (75 k-points) and 12 s (200 k-points) on 4 vCPUs (AMD EPYC).", "r²SCAN single point with band energies, 2 runs (8 atoms, 75 k-points): 6 s (bands at 3 k-points) and 17 s (bands at 49 k-points) on 4 vCPUs (AMD EPYC).", "r²SCAN+SOC single point with band energies (8 atoms, 75 k-points, with a search for the band edges): 40 s on 16 vCPUs (AMD EPYC).", "Together these used 13 vCPU-minutes."]}}